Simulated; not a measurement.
{"formula": "HfPd2Pt5", "space_group": "Fmmm", "property": "electric field gradients and quadrupole couplings", "method": {"name": "r²SCAN", "program": "our DFT code", "known_error": "These runs use's own PAW data, which differ from the ground state's."}, "notes": ["The gradients are for atoms at rest. Vzz is the tensor's principal value of largest size. A coupling is the size of eQVzz/h, for the isotope's tabulated quadrupole moment Q (Stone, IAEA, INDC(NDS)-0833, 2021). A site's number counts its element's sites in the structure's order.", "Spin–orbit coupling is left out, which can move the gradients at and beside Hf and Pt. In our tests it moved some heavy elements' by next to nothing, and Bi's in Bi₂Se₃ by over half."], "caution": "Some of these results are doubtful; see the notes after them.", "structure": {"cell": {"a": 5.598, "b": 7.907, "c": 11.294}, "sites": [["Hf", "4a", 0, 0, 0], ["Pd", "8i", 0, 0, 0.2514], ["Pt", "4b", 0, 0, 0.5], ["Pt", "16j", 0.25, 0.25, 0.1252]], "relaxed_in": "r²SCAN", "starting_structure": "a calculated one from the Alexandria database"}, "values": {"sites": {"Hf": {"Vzz_1e21_V_per_m2": -5.77, "asymmetry": 0.47, "isotope": "177Hf", "quadrupole_coupling_size_MHz": 470, "highest_NQR_line_MHz": 98.4}, "Pd": {"Vzz_1e21_V_per_m2": 0.6, "asymmetry": 0.78, "isotope": "105Pd", "quadrupole_coupling_size_MHz": 9.56, "highest_NQR_line_MHz": 2.62}, "Pt1": {"Vzz_1e21_V_per_m2": 16.3, "asymmetry": 0.43, "Vzz_axis": "along a (towards a neighbouring Hf)"}, "Pt2": {"Vzz_1e21_V_per_m2": 5.19, "asymmetry": 0.11, "Vzz_axis": "at 59° to its shortest bond (to Pt)"}}}, "ground_state": {"method": "r²SCAN", "program": "our DFT code", "energy_above_hull_meV_per_atom": 29, "magnetic_order": "none"}, "notes_on_the_results": {"notes": ["By Löwdin's projections in our DFT code, Pt1's d orbitals hold 8.96 electrons, and dxy + dx²−y² − (dxz + dyz)/2 − dz² is +0.07, with z along the axis of Vzz; Pt2's d orbitals hold 8.98 electrons, and dxy + dx²−y² − (dxz + dyz)/2 − dz² is −0.03, with z along the axis of Vzz. These counts move charge from anions to cations, so they compare only between sites with like neighbours, and to about 0.03 electron. A positive imbalance makes Vzz more positive, but uneven p orbitals, which aren't counted, often outweigh it.", "The gradient at Pd, Pt1 and Pt2 is what is left of large parts that cancel. In our repeats of gradients over 0.3 × 10²¹ V/m² that passed our other checks, our DFT code's and VASP's sizes differed by over a quarter at 3 of 36 sites of Pd.", "At Hf and Pd, a coarser mesh of k-points may change the gradient by up to a quarter, or by 0.04 × 10²¹ V/m² where it is small.", "We haven't compared a gradient at Pt1 and Pt2 with measurement, so the known error doesn't cover it."]}, "run_times": {"this_property": ["Our DFT code, r²SCAN single point with electric field gradients (8 atoms, 3,456 k-points): 2.0 min on 16 vCPUs (Intel Xeon).", "Our DFT code, r²SCAN single point with electric field gradients on a coarser k-mesh as a check (8 atoms, 1,536 k-points): 59 s on 4 vCPUs (Intel Xeon).", "Our DFT code, r²SCAN single point (8 atoms, 800 k-points): 46 s on 4 vCPUs (AMD EPYC).", "Together these used 39 vCPU-minutes."]}}